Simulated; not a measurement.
{"material": "amorphous SiO₂/largely crystalline HfO₂ with an oxide layer of U, at 10.9×10¹⁴ cations/cm²", "family": "thinner and thicker dipole layers between amorphous silica and largely crystalline hafnia", "design": {"dopant": "U", "codopant": null, "share": 50, "cations": 12}, "added_cations_1e14_per_cm2": {"U": 10.88}, "method": "Learned potentials made this structure. NEP89 quenched the two films, and PET-MAD relaxed them, and then, with every mass set to 25 u, melted the middle of the stack at 5000 K, held it at 3200 K for 4.5 ps, cooled it to 1400 K in 9 ps and then to 100 K, and relaxed it. r²SCAN at 500 eV (PAW, Γ point, dipole correction) then relaxed it for up to 12 steps, towards 0.12 eV/Å. Atoms tagged 0 stayed where the potentials put them, and those tagged 2 moved as one body. The undoped stacks' and crystalline oxides' values were calculated beforehand in the DFT code, with the same PAW files. A threshold shift is the vacuum step of a blank, which is the same stack with a layer of HfO₂, less this stack's. The blank's layer has as many cations as this one. What HSE06 adds to the blank is taken from a blank with eight. No cell was tested for whether bonds still join the silica to the hafnia.", "check_against_measurements": "At this dose the method failed its check. With La, Al and Y, mean shifts from the blank were 0.37 V off, where predicting no shift gives 0.29, though the three came out in the measured order. From the stack with no layer, which wasn't the check's zero, they were 0.20 V off. The measured values were interpolated or scaled from other doses, and the other elements and quantities are unchecked at this one. No measured shift was compared for U.", "limits": "There is no silicon channel, gate metal or fixed charge, and the layer was put at the interface by hand. The potentials have no explicit long-range electrostatics. PET-MAD's energies favour large dipoles more than r²SCAN's do, so it probably exaggerates differences between layers. The slab's free faces can set its gap. The melt's height is fixed by an assumed volume for each oxide, which the added thickness mostly repeats.", "note": "This is one small glass. Its step scatters from glass to glass by 0.6 to 1.2 V, depending on the layer, so only the mean of many is a prediction. A state's shares are as the DFT code divides it among the atoms, and another division would give other shares.", "zero_of_the_shifts": "The blank only adds HfO₂ to HfO₂, which should shift nothing, yet its vacuum step lies 0.41 ± 0.05 V from that of the stack with no layer, for an unknown cause. So the zero of these shifts is unsure by about that much, and those from the blank were mostly more negative than the measured ones. This layer's mean shift is negative from the blank and positive from the stack with no layer, so the calculation doesn't show which way it moves a threshold.", "threshold_shift_of_all_cells_V": {"mean": -0.301, "standard_error": 0.068, "cells": 117, "mean_from_the_stack_with_no_layer": 0.096}, "r2SCAN": {"vacuum_step_hafnia_less_silica_eV": -0.871, "slab_gap_eV": 1.363, "highest_filled_state_shares": {"O": 0.93, "Si": 0.0, "Hf": 0.04, "U": 0.03}, "lowest_empty_state_shares": {"O": 0.11, "Si": 0.0, "Hf": 0.0, "U": 0.89}, "threshold_shift_V": -0.468, "largest_force_left_eV_per_angstrom": 0.184, "dopants": {"U": {"effective_coordination_number": 4.35, "oxygen_bond_angstrom": 2.002, "share_of_its_oxygens_on_Si": 0.11, "share_of_its_oxygens_on_Hf": 0.42}}, "Si_O_Si_bridges": 44, "oxygens_on_one_Si": 8, "O_O_bonds": 0}, "structure_from_the_learned_potentials": {"cell_angstrom": [10.5, 10.5, 33.0], "elements": "O O O O O O O O O O Si O O Si O Si O Si Si Si O O Si O Si Si O O O O O O O O O Si Si Si Si O O O O Si Si Si Si O O O O O O Si O Si Si Si O Si Si O O O Si O O O O O O O Hf O O Hf O O O Hf Hf O Hf O Hf Hf Hf Hf O Hf O O Hf O O O Hf Hf Hf O O O O O O O O O O O O Hf Hf O Hf Hf O O O Hf O O Hf O O O O O Hf O O O O O O Hf O O Hf O O O O Hf O U O U O U O O O O U U O O U U O U O O O O O O U U O O O U O O O O O O O O O O O O O O U O O O", "tags": "000000101001100110010111001110000001011111110011010100101011101010111111111211222211112211212122112222211112221211221211111121212122122122112222111111111111111111111111111111111111111111111111", "positions_angstrom": [[5.554, 1.892, 6.423], [6.562, 4.452, 5.914], [10.26, 9.547, 7.86], [0.335, 1.472, 8.979], [4.855, 10.169, 7.787], [3.696, 0.195, 5.446], [8.741, 4.727, 12.07], [0.95, 10.071, 5.533], [1.237, 8.484, 12.452], [6.982, 8.707, 7.888], [5.445, 3.518, 6.717], [0.943, 4.073, 15.874], [4.854, 1.087, 11.284], [2.313, 3.588, 6.35], [0.058, 5.784, 8.125], [3.553, 7.222, 9.798], [4.818, 8.258, 20.043], [0.138, 5.9, 6.511], [1.889, 1.726, 8.582], [3.753, 3.677, 13.133], [4.656, 7.613, 8.692], [2.895, 8.604, 10.31], [10.217, 8.527, 13.098], [7.826, 3.629, 9.929], [2.177, 0.62, 5.906], [10.296, 10.442, 9.188], [6.988, 3.216, 12.639], [2.646, 0.588, 12.509], [9.096, 1.97, 11.602], [8.821, 9.131, 5.829], [3.919, 3.954, 6.259], [5.776, 3.847, 8.307], [0.394, 7.495, 6.161], [2.238, 0.575, 7.515], [6.264, 9.827, 5.647], [5.718, 10.253, 11.54], [7.304, 8.705, 6.274], [3.296, 1.53, 11.38], [0.837, 6.188, 9.481], [0.383, 4.87, 13.363], [8.85, 10.463, 9.909], [6.243, 5.585, 10.301], [2.444, 6.201, 9.184], [1.368, 5.037, 14.614], [7.601, 5.665, 6.357], [6.919, 4.729, 9.111], [8.706, 0.375, 11.489], [2.926, 7.926, 17.848], [7.612, 5.646, 7.979], [2.817, 4.578, 14.074], [9.173, 5.46, 5.91], [9.515, 9.823, 12.409], [2.057, 3.175, 7.898], [10.387, 9.056, 6.317], [0.839, 10.107, 10.368], [5.102, 0.3, 6.303], [5.434, 5.898, 11.669], [5.566, 8.991, 8.653], [0.402, 5.295, 10.761], [1.392, 8.715, 10.864], [8.143, 3.286, 11.507], [7.103, 7.134, 5.82], [1.332, 1.458, 14.856], [1.957, 2.213, 5.484], [10.11, 5.58, 12.158], [1.336, 4.87, 6.0], [5.828, 9.404, 10.161], [4.95, 4.671, 12.642], [3.085, 3.108, 11.778], [0.473, 7.678, 9.987], [2.816, 1.514, 9.847], [7.178, 0.284, 11.919], [4.904, 4.626, 20.927], [10.309, 4.982, 21.332], [5.034, 4.696, 22.973], [1.329, 7.326, 26.021], [8.291, 7.155, 23.889], [8.37, 1.8, 23.961], [8.329, 5.96, 27.497], [10.079, 4.661, 27.126], [4.832, 2.077, 26.024], [4.832, 5.958, 27.493], [10.179, 5.958, 23.298], [3.122, 2.189, 16.432], [2.711, 7.651, 15.95], [3.095, 7.091, 19.604], [6.577, 9.91, 27.123], [6.582, 4.664, 27.124], [10.389, 8.282, 18.357], [6.533, 0.751, 23.36], [6.578, 8.437, 25.731], [8.3, 4.693, 22.996], [1.328, 2.075, 26.025], [3.265, 9.437, 23.112], [1.328, 8.766, 27.546], [8.327, 0.708, 27.501], [5.952, 1.179, 20.272], [7.946, 8.38, 21.886], [10.077, 9.912, 27.124], [3.08, 3.187, 25.74], [10.079, 3.187, 25.738], [8.326, 8.767, 27.543], [4.833, 3.517, 27.551], [2.138, 1.648, 21.231], [1.345, 1.781, 23.894], [2.918, 10.093, 19.647], [1.239, 4.664, 23.468], [4.826, 0.708, 27.496], [10.079, 8.437, 25.734], [3.079, 8.438, 25.734], [6.818, 8.327, 17.088], [8.329, 7.325, 26.019], [2.884, 5.764, 23.415], [9.321, 6.592, 16.644], [4.828, 7.326, 26.02], [3.08, 4.661, 27.126], [5.218, 9.258, 12.704], [1.33, 5.956, 27.494], [9.923, 10.447, 20.185], [6.609, 5.848, 23.482], [7.821, 2.125, 19.213], [4.249, 2.392, 13.969], [4.721, 8.451, 22.24], [2.266, 9.468, 15.395], [8.33, 3.518, 27.551], [0.926, 10.196, 22.408], [10.076, 5.908, 25.539], [4.795, 7.125, 23.933], [8.329, 2.075, 26.026], [0.201, 2.909, 19.279], [1.328, 3.515, 27.554], [3.072, 0.659, 25.54], [1.359, 7.103, 23.868], [3.079, 5.91, 25.54], [10.075, 0.659, 25.541], [3.123, 0.842, 23.004], [4.829, 8.766, 27.547], [6.576, 0.66, 25.54], [6.468, 8.767, 19.016], [4.809, 1.692, 23.904], [1.326, 0.707, 27.498], [6.581, 5.91, 25.536], [6.582, 3.188, 25.737], [3.078, 9.913, 27.124], [4.424, 7.418, 14.883], [1.062, 2.357, 16.925], [8.865, 10.166, 16.934], [1.555, 3.553, 20.398], [9.72, 7.375, 21.806], [10.129, 0.802, 23.282], [10.123, 8.619, 14.684], [3.223, 5.488, 16.685], [3.514, 6.751, 21.697], [6.381, 6.63, 12.74], [9.024, 8.346, 16.53], [7.088, 4.845, 14.11], [7.592, 9.263, 14.467], [1.522, 5.65, 19.453], [1.168, 10.196, 19.922], [6.018, 8.406, 14.517], [7.042, 9.86, 20.682], [8.526, 3.612, 21.103], [4.768, 10.291, 15.099], [7.044, 1.358, 15.687], [4.851, 0.381, 21.756], [4.828, 2.816, 20.314], [7.109, 1.979, 21.759], [4.089, 6.592, 11.175], [4.286, 4.075, 17.197], [10.153, 6.747, 19.698], [6.347, 9.283, 23.161], [2.594, 3.365, 18.546], [8.096, 7.784, 19.793], [3.121, 0.701, 14.666], [1.347, 6.554, 15.099], [1.137, 0.672, 17.819], [5.537, 4.504, 15.579], [6.971, 4.598, 20.647], [5.663, 2.917, 17.728], [6.425, 7.017, 21.874], [6.117, 0.224, 18.446], [1.363, 8.025, 20.364], [7.263, 6.608, 15.05], [2.912, 4.306, 21.566], [9.627, 7.082, 12.537], [9.922, 2.461, 21.714], [9.532, 2.359, 16.957], [8.31, 3.952, 15.105], [7.584, 1.623, 17.342], [4.404, 5.528, 19.203], [8.7, 10.024, 22.906], [9.09, 5.258, 19.195]]}, "structure_after_r2SCAN": {"cell_angstrom": [10.5, 10.5, 33.0], "elements": "O O O O O O O O O O Si O O Si O Si O Si Si Si O O Si O Si Si O O O O O O O O O Si Si Si Si O O O O Si Si Si Si O O O O O O Si O Si Si Si O Si Si O O O Si O O O O O O O Hf O O Hf O O O Hf Hf O Hf O Hf Hf Hf Hf O Hf O O Hf O O O Hf Hf Hf O O O O O O O O O O O O Hf Hf O Hf Hf O O O Hf O O Hf O O O O O Hf O O O O O O Hf O O Hf O O O O Hf O U O U O U O O O O U U O O U U O U O O O O O O U U O O O U O O O O O O O O O O O O O O U O O O", "tags": "000000101001100110010111001110000001011111110011010100101011101010111111111211222211112211212122112222211112221211221211111121212122122122112222111111111111111111111111111111111111111111111111", "positions_angstrom": [[5.554, 1.892, 6.423], [6.562, 4.452, 5.914], [10.26, 9.547, 7.86], [0.335, 1.472, 8.979], [4.855, 10.169, 7.787], [3.696, 0.195, 5.446], [8.871, 4.645, 12.058], [0.95, 10.071, 5.533], [1.323, 8.47, 12.399], [6.982, 8.707, 7.888], [5.445, 3.518, 6.717], [1.117, 3.929, 15.758], [4.979, 1.146, 11.131], [2.313, 3.588, 6.35], [0.058, 5.784, 8.125], [3.582, 7.205, 9.804], [5.359, 8.252, 19.652], [0.138, 5.9, 6.511], [1.889, 1.726, 8.582], [3.994, 3.658, 13.041], [4.656, 7.613, 8.692], [2.927, 8.597, 10.285], [10.331, 8.473, 13.076], [7.811, 3.605, 9.945], [2.177, 0.62, 5.906], [10.296, 10.442, 9.188], [7.166, 3.128, 12.71], [2.766, 0.714, 12.432], [9.165, 1.9, 11.57], [8.821, 9.131, 5.829], [3.919, 3.954, 6.259], [5.776, 3.847, 8.307], [0.394, 7.495, 6.161], [2.238, 0.575, 7.515], [6.264, 9.827, 5.647], [5.744, 10.286, 11.529], [7.304, 8.705, 6.274], [3.44, 1.622, 11.27], [0.876, 6.181, 9.453], [0.541, 4.735, 13.289], [8.859, 10.408, 9.915], [6.334, 5.648, 10.295], [2.482, 6.182, 9.182], [1.542, 4.908, 14.536], [7.601, 5.665, 6.357], [6.919, 4.729, 9.111], [8.753, 0.302, 11.497], [3.305, 8.1, 17.578], [7.612, 5.646, 7.979], [3.011, 4.467, 14.013], [9.173, 5.46, 5.91], [9.576, 9.749, 12.402], [2.057, 3.175, 7.898], [10.387, 9.056, 6.317], [0.869, 10.106, 10.343], [5.102, 0.3, 6.303], [5.543, 5.982, 11.664], [5.566, 8.991, 8.653], [0.48, 5.253, 10.718], [1.424, 8.708, 10.812], [8.235, 3.225, 11.48], [7.103, 7.134, 5.82], [1.656, 1.179, 14.92], [1.957, 2.213, 5.484], [10.245, 5.509, 12.138], [1.336, 4.87, 6.0], [5.809, 9.35, 10.202], [5.187, 4.674, 12.59], [3.288, 3.194, 11.668], [0.496, 7.664, 9.962], [2.852, 1.523, 9.805], [7.231, 0.204, 11.938], [5.309, 4.698, 20.624], [10.837, 5.106, 21.012], [5.472, 4.878, 22.655], [1.839, 7.512, 25.652], [8.8, 7.31, 23.516], [8.899, 1.976, 23.578], [8.838, 6.146, 27.128], [10.589, 4.847, 26.757], [5.341, 2.262, 25.655], [5.341, 6.143, 27.124], [10.677, 6.124, 22.97], [3.509, 2.224, 16.156], [2.868, 7.592, 15.778], [3.542, 7.202, 19.298], [7.087, 10.095, 26.754], [7.092, 4.85, 26.755], [10.914, 8.212, 17.877], [7.06, 0.878, 23.005], [7.087, 8.623, 25.362], [8.776, 4.838, 22.619], [1.838, 2.261, 25.656], [3.825, 9.561, 22.845], [1.838, 8.952, 27.177], [8.837, 0.894, 27.131], [6.407, 1.291, 19.912], [8.438, 8.566, 21.515], [10.587, 10.097, 26.755], [3.59, 3.372, 25.37], [10.589, 3.373, 25.369], [8.836, 8.952, 27.174], [5.342, 3.703, 27.181], [2.555, 1.643, 20.947], [1.841, 1.936, 23.525], [3.474, 9.86, 19.791], [1.715, 4.819, 23.191], [5.335, 0.893, 27.127], [10.589, 8.622, 25.365], [3.589, 8.624, 25.365], [6.875, 8.095, 16.717], [8.838, 7.511, 25.65], [3.363, 5.904, 23.082], [9.584, 6.398, 16.704], [5.338, 7.511, 25.65], [3.59, 4.847, 26.757], [5.113, 9.566, 12.844], [1.84, 6.142, 27.125], [10.448, 10.541, 20.125], [7.095, 6.023, 23.112], [8.132, 2.28, 18.764], [4.548, 2.315, 13.761], [5.232, 8.608, 21.859], [2.625, 9.296, 14.812], [8.84, 3.704, 27.181], [1.41, 10.198, 22.282], [10.586, 6.094, 25.169], [5.327, 7.308, 23.55], [8.839, 2.26, 25.657], [0.583, 2.98, 19.01], [1.838, 3.7, 27.184], [3.581, 0.845, 25.17], [1.84, 7.278, 23.466], [3.589, 6.096, 25.17], [10.584, 0.844, 25.172], [3.661, 0.948, 22.773], [5.338, 8.951, 27.178], [7.086, 0.845, 25.17], [6.869, 8.916, 18.583], [5.342, 1.869, 23.542], [1.836, 0.892, 27.129], [7.09, 6.095, 25.167], [7.092, 3.374, 25.368], [3.587, 10.098, 26.755], [4.598, 7.3, 14.804], [1.49, 2.167, 16.75], [8.772, 9.92, 17.058], [1.935, 3.614, 20.148], [10.121, 7.45, 21.355], [10.619, 0.962, 22.918], [10.31, 8.567, 14.671], [3.379, 5.513, 16.577], [3.969, 6.899, 21.349], [6.471, 6.766, 12.715], [9.234, 8.16, 16.498], [7.294, 4.76, 14.071], [7.769, 9.116, 14.36], [1.934, 5.685, 19.092], [1.711, 10.197, 19.871], [6.168, 8.342, 14.542], [7.532, 9.931, 20.267], [8.967, 3.765, 20.748], [5.049, 10.077, 15.377], [7.359, 1.132, 15.328], [5.382, 0.48, 21.453], [5.246, 2.89, 20.014], [7.639, 2.07, 21.374], [4.148, 6.592, 11.186], [4.528, 4.117, 16.994], [10.571, 6.741, 19.328], [6.874, 9.413, 22.792], [2.972, 3.302, 18.345], [8.614, 7.849, 19.128], [3.561, 0.524, 14.407], [1.5, 6.437, 14.985], [1.764, 0.547, 17.818], [5.637, 4.687, 15.329], [7.334, 4.697, 20.421], [5.953, 2.969, 17.353], [6.963, 7.19, 21.491], [6.387, 0.335, 18.108], [1.718, 7.996, 20.022], [7.734, 6.432, 14.871], [3.319, 4.393, 21.27], [9.773, 6.998, 12.557], [10.434, 2.65, 21.412], [9.99, 1.881, 16.706], [8.101, 3.656, 15.422], [7.902, 1.726, 16.899], [4.762, 5.564, 18.893], [9.174, 10.16, 22.624], [9.409, 5.16, 19.054]]}, "run_times": ["melt and quench of 2 cells with the learned potential PET-MAD, 64 runs (192 atoms): 3,184 to 7,906 s each on 4 vCPUs (AMD EPYC, Intel Xeon).", "r²SCAN relaxation, 128 runs (192 atoms): 1,016 to 10,690 s each on 16 vCPUs (AMD EPYC, Intel Xeon).", "HSE06 single point, 4 runs (192 atoms): 844 to 1,442 s each on 16 vCPUs (AMD EPYC)."]}